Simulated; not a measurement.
{"formula": "Hf7ZrO16", "space_group": "P-1", "property": "point defect", "of": {"defect": "Hf vacancy", "site": ["Hf", "2i", 0.3331, 0.091, 0.9659]}, "method": {"name": "HSE06 supercell at one k-point, with the atoms held where r²SCAN left them after a search in PBEsol, and corrected for its size", "program": "VASP 6.6.1, with our DFT code for the band gap and the permittivities, and pydefect 0.10.1 for the correction", "known_error": "This sort of defect wasn't checked systematically, but donors' levels deeper than 0.1 eV were 0.3 eV from measured ones on average, and anion vacancies' 0.5 eV; it binds localised holes less deeply than our study in r²SCAN, by up to 2 eV in the widest gaps."}, "notes": ["VASP then ran HSE06 on seven of the defect's structures and on the perfect cell, with the atoms held. Those are the states that were stable in r²SCAN or might become so, and the hybrid hasn't tested any other charge. The valence-band top is the perfect cell's highest level, moved by r²SCAN's step from its k-point to the true top, and the gap of 5.6 eV is HSE06's by our DFT code. These values leave out spin–orbit coupling, which hardly changes the ground state's gap.", "At a charge of −2 or above, the vacancy's holes can bond the anions around it in many ways. So further starting structures brought those anions together, or moved one towards the empty site. The most promising new structures, if any, were also relaxed in r²SCAN, and count where it finds them clearly lower. A still lower one isn't ruled out.", "Only the nearest neighbours are listed, so longer bonds may be left out.", "The remaining notes are on the crystal's structure and ground state.", "The gap in r²SCAN is typically 20 to 30% too narrow, by our tests."], "caution": "Some of these results are doubtful; see the notes after them.", "structure": {"cell": {"a": 8.501, "b": 8.502, "c": 9.49, "alpha": 110.88, "beta": 108.04, "gamma": 104.81}, "sites": [["Hf", "2i", 0.1248, 0.1172, 0.284], ["Hf", "2i", 0.1249, 0.6171, 0.784], ["Hf", "2i", 0.1667, 0.4087, 0.0337], ["Hf", "2i", 0.166, 0.9085, 0.5341], ["Hf", "2i", 0.3331, 0.091, 0.9659], ["Hf", "2i", 0.3327, 0.59, 0.4655], ["Hf", "2i", 0.375, 0.3833, 0.7161], ["Zr", "2i", 0.3758, 0.8832, 0.2169], ["O", "2i", 0.0886, 0.1317, 0.887], ["O", "2i", 0.0887, 0.6315, 0.387], ["O", "2i", 0.1094, 0.6458, 0.0139], ["O", "2i", 0.1103, 0.1475, 0.5154], ["O", "2i", 0.1317, 0.345, 0.2349], ["O", "2i", 0.1318, 0.8452, 0.7348], ["O", "2i", 0.2442, 0.9525, 0.3635], ["O", "2i", 0.2447, 0.4518, 0.8629], ["O", "2i", 0.2551, 0.0494, 0.1371], ["O", "2i", 0.2552, 0.5479, 0.637], ["O", "2i", 0.3667, 0.1546, 0.7648], ["O", "2i", 0.3678, 0.6529, 0.2649], ["O", "2i", 0.3896, 0.3528, 0.4847], ["O", "2i", 0.3895, 0.8528, 0.9837], ["O", "2i", 0.4098, 0.8668, 0.612], ["O", "2i", 0.4113, 0.368, 0.1122]], "relaxed_in": "r²SCAN", "starting_structure": "an ordered model of a disordered alloy, made by putting other elements into a structure from the Materials Project or the Crystallography Open Database and relaxing it with the learned potential PET-OMat"}, "values": {"host_band_gap_eV": 5.58, "stable_charges": null, "transition_levels": [{"charges": "+2/0", "above_valence_band_eV": null, "below_conduction_band_eV": null}, {"charges": "0/-1", "above_valence_band_eV": 1.96, "below_conduction_band_eV": 3.63}, {"charges": "-1/-4", "above_valence_band_eV": 1.98, "below_conduction_band_eV": 3.6}]}, "ground_state": {"method": "r²SCAN", "program": "our DFT code", "energy_above_hull_meV_per_atom": 0, "magnetic_order": "none"}, "notes_on_the_results": {"notes": ["Charges from +2 to −4 were calculated, in a supercell of 96 atoms whose images lie 10.2 Å apart. There, at one mean-value k-point, away from Γ, VASP relaxed 68 defect structures with PBEsol, and then, with r²SCAN, the best at each charge that the defect held. A relaxation stops, often at its first step in the second functional, once it is predicted to gain under 4 meV more in the first or 8 meV in the second, and that gain is counted. One that runs out of steps may have up to 50 meV left. The size correction (after Kumagai and Oba) uses a static permittivity of 15 to 20 by axis. Of three sites it is on the one that is lowest at a charge of −4, by 0.01 and 0.07 eV in PBEsol. Its other charges were started only there, and on another site its levels may differ. Of the seven sites that Hf has, only three were calculated.", "As the Fermi level rises through the gap, the defect's charge seems to go from +2 to 0, then −1, then −4. (+2/0) isn't settled: at a charge of +1, its electron might trap itself in so polar a crystal, and no distortion that would trap it was calculated. Whatever that state's energy, the charges +2 and 0 cross 0.59 eV above the valence-band top and 4.99 eV below the conduction-band bottom. The charge of 0 may not be stable at all, since the state at a charge of +1 may lie lower. (0/−1) lies 1.96 eV above the valence-band top and 3.63 eV below the conduction-band bottom. (−1/−4) lies 1.98 eV above the valence-band top and 3.60 eV below the conduction-band bottom. It takes more than one electron at once (negative U), and there the charge −2 lies 0.22 eV higher and −3 lies 0.15 eV higher.", "Counting from the valence-band top, the study from r²SCAN's energies, in the same gap, has (+2/0) unsettled at 0.49 eV; (0/−3) at 1.79 eV; (−3/−4) at 2.00 eV. That study's energy at a charge of −3 isn't plain r²SCAN's, whose self-interaction tends to spread a carrier. The trapped hole's energy is taken from its orbital, as calculated in the same structure without that carrier.", "At a charge of −4, its 7 nearest O (at first 2.04 to 2.25 Å away) move about 0.2 Å outwards. At a charge of −1, with one unpaired electron and 91% of the atoms' spin on two O, one O atom nearby moves 1.3 Å, and then has 1 O at 1.35 Å. At a charge of 0, one O atom nearby moves 1.6 Å towards the site, and then has 2 O at 1.44 to 1.49 Å. At a charge of +2, one O atom nearby moves 1.7 Å towards the site, and then has 2 O at 1.45 to 1.48 Å, while one other O atom moves 1.0 Å, and 5 atoms have between them formed 3 O–O bonds of 1.45 to 1.52 Å.", "At a charge of −1, HSE06 leaves a force of 1.4 eV/Å, net of any in the perfect cell, on an atom, so that state might gain up to some tenths of an eV by relaxing. With self-interaction taken out, the study in r²SCAN traps a hole 2.00 eV from the valence-band top, at a charge of −3. Methods can differ by half an eV or more on such a carrier, even on one structure.", "HSE06 often makes so wide a gap too narrow, by a few tenths of an eV or, in the widest, by over 2 eV, so levels may lie further from one edge or both than is given, and one just inside the true gap may be missed."]}, "run_times": {"this_property": ["Our DFT code, r²SCAN single point (48 atoms, 3×3×3 k-mesh): 46 s on 4 vCPUs (Intel Xeon 6975P-C).", "Our DFT code, HSE06 single point with band energies (48 atoms, 12 k-points, bands at 3 k-points): 4.9 min on 32 vCPUs (AMD EPYC).", "Our DFT code, r²SCAN single point with band energies (48 atoms, 36 k-points, bands at 4 k-points): 65 s on 4 vCPUs (Intel Xeon 6975P-C).", "Our DFT code, r²SCAN DFPT Γ-point phonons, permittivity and Born charges with their ground state (48 atoms, 3×3×3 k-mesh, further k-points of its own for the field's response): 13 s on one H100 GPU.", "pydefect, finite-size charge corrections, 73 runs: 2 to 6 s each on 4 vCPUs, summing to 2.9 min.", "Its runs, timed or not, include those on the perfect crystal, and the semilocal search for the defect's structures."]}}